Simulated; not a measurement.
{"formula": "Mn3Pt", "space_group": "P6_3/mmc", "property": "Bader charges", "method": {"name": "r²SCAN, with Bader's analysis of the density", "program": "our DFT code", "known_error": "In our tests on over 100 crystals, our DFT code's and VASP's mean charges of an element differed by 0.01 e in the median, and by about 0.3 e at most, in perchlorates, where our DFT code's match a calculation with all the electrons."}, "notes": ["A Bader charge is not an oxidation state: in a salt it's usually smaller, and in an alloy it also counts how the atoms share the space.", "Our own script averages the atoms' charges, and gives any maximum of the density on a bond between two like atoms of a non-metal or metalloid to those atoms.", "Electrons between the atoms, as in an electride, count as an atom's unless the density has a maximum there.", "The values leave out spin–orbit coupling.", "The remaining notes are on the crystal's structure and ground state.", "r²SCAN can give a metal moments that are too large, or that the real one lacks, and can choose the wrong order.", "r²SCAN's large moments on Mn made several metals' volumes over 5% too large in our tests."], "caution": "The crystal's structure or ground state is in some doubt; see the notes after the results.", "values": {"mean_charges_e": {"Mn": 0.54, "Pt": -1.63}, "mean_basin_volumes_Å3": {"Mn": 12.1, "Pt": 21.9}}, "structure": {"cell": {"a": 5.465, "c": 4.5}, "sites": [["Mn", "6h", 0.831, 0.662, 0.25], ["Pt", "2c", "1/3", "2/3", 0.25]], "relaxed_in": "r²SCAN", "starting_structure": "a calculated one from the Materials Project"}, "ground_state": {"method": "r²SCAN", "program": "our DFT code", "energy_above_hull_meV_per_atom": 24, "magnetic_order": "ferrimagnetic"}, "notes_on_the_results": {"notes": ["The remaining notes are on the crystal's structure and ground state.", "The crystal lies 24 meV per atom above another structure of this formula, one built by analogy with a form of Ni₃Pt, in space group I4/mmm.", "Another structure of this formula, one from the Materials Project in space group P-4m2, lies 12 meV per atom below the crystal.", "A non-collinear magnetic order, of which none was calculated, is likely to be lower.", "In its magnetic order, a distortion shifts atoms by up to 0.03 Å, which is averaged out in the structure that is given."]}, "run_times": {"this_property": ["Our DFT code, r²SCAN single point with Bader charges (8 atoms, 768 k-points, spin-polarised): 40 s on 16 vCPUs (AMD EPYC)."]}}